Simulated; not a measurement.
{"formula": "BaNi2In3", "space_group": "Cmcm", "property": "electric field gradients and quadrupole couplings", "method": {"name": "r²SCAN", "program": "our DFT code", "known_error": "In our tests on 74 crystals, 83 quadrupole couplings of various elements lay typically 10% from the measured ones, and within 25% four times in five, though small ones can be far off."}, "notes": ["The gradients are for atoms at rest. Vzz is the tensor's principal value of largest size. A coupling is the size of eQVzz/h, for the isotope's tabulated quadrupole moment Q (Stone, IAEA, INDC(NDS)-0833, 2021). A site's number counts its element's sites in the structure's order.", "Spin–orbit coupling is left out, which can move the gradients at and beside In. In our tests it moved some heavy elements' by next to nothing, and Bi's in Bi₂Se₃ by over half.", "The gradient at Ni is less sure than the known error says. In our repeats of gradients over 0.3 × 10²¹ V/m² that passed our other checks, our DFT code's and VASP's sizes differed by over a quarter at 17 of 48 sites of Ni and 12 of 44 of Ir, against 4% of all others."], "caution": "Some of these results are doubtful; see the notes after them.", "structure": {"cell": {"a": 11.435, "b": 8.33, "c": 5.544}, "sites": [["Ba", "4c", 0, 0.1487, 0.25], ["Ni", "8e", 0.3064, 0, 0], ["In", "4c", 0, 0.5658, 0.25], ["In", "8g", 0.2014, 0.7823, 0.25]], "relaxed_in": "r²SCAN", "starting_structure": "a calculated one from the Alexandria database"}, "values": {"sites": {"Ba": {"Vzz_1e21_V_per_m2": -9.83, "asymmetry": 0.44, "isotope": "137Ba", "quadrupole_coupling_size_MHz": 56.1, "highest_NQR_line_MHz": 28.9}, "Ni": {"Vzz_1e21_V_per_m2": 1.25, "asymmetry": 0.2, "isotope": "61Ni", "quadrupole_coupling_size_MHz": 4.89, "highest_NQR_line_MHz": 2.46}, "In1": {"Vzz_1e21_V_per_m2": -10.3, "asymmetry": 0.92, "Vzz_axis": "along a", "isotope": "115In", "quadrupole_coupling_size_MHz": 193, "highest_NQR_line_MHz": 29.8}, "In2": {"Vzz_1e21_V_per_m2": -12.1, "asymmetry": 0.79, "Vzz_axis": "at 35° to its shortest bond (to Ni)", "isotope": "115In", "quadrupole_coupling_size_MHz": 225, "highest_NQR_line_MHz": 35.5}}}, "ground_state": {"method": "r²SCAN", "program": "our DFT code", "energy_above_hull_meV_per_atom": 72, "magnetic_order": "none"}, "notes_on_the_results": {"notes": ["By Löwdin's projections, In1's p orbital along the axis of Vzz holds 0.84 electrons, and the two across it 0.73 each on average; In2's p orbital along the axis of Vzz holds 0.86 electrons, and the two across it 0.71 each on average. These counts move charge from anions to cations, so they compare only between sites with like neighbours, and to about 0.03 electron. In our tests an imbalance of under 0.2 electron followed the gradient poorly.", "At Ba and Ni, a coarser mesh of k-points may change the gradient by up to a quarter, or by 0.04 × 10²¹ V/m² where it is small.", "Where the asymmetry is near 1, Vzz's sign and axis say little."]}, "run_times": {"this_property": ["Our DFT code, r²SCAN single point with electric field gradients, 2 runs (12 atoms): 20 s (360 k-points) and 41 s (720 k-points) on 16 vCPUs (Intel Xeon).", "Our DFT code, r²SCAN single point (12 atoms, 360 k-points): 20 s on 16 vCPUs (AMD EPYC).", "Together these used 22 vCPU-minutes."]}}